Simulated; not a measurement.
{"formula": "La3MgO", "space_group": "Pmmm", "property": "plasma frequency and Fermi velocity", "method": {"name": "r²SCAN+rVV10", "program": "The DFT code and BoltzTraP2 26.3.1", "known_error": "In our tests on 28 metals, its plasma frequencies missed the measured ones by 13% in the median and were mostly too high, most of all in the magnets Fe and FeSn, at 1.7 and 2.6 times the measured."}, "notes": ["BoltzTraP2 interpolated the bands from 1729 irreducible k-points. The sums over the Fermi surface are at 300 K, without spin–orbit coupling. The plasma frequency is Drude's, unscreened. All electrons are taken to have one mean free path λ, which isn't calculated. Correlations that make electrons heavier are left out."], "structure": {"cell": {"a": 3.737, "b": 5.016, "c": 7.22}, "sites": [["La", "1a", 0, 0, 0], ["La", "2t", 0.5, 0.5, 0.2458], ["Mg", "1c", 0, 0, 0.5], ["O", "1e", 0, 0.5, 0]], "relaxed_in": "r²SCAN+rVV10", "starting_structure": "a calculated one from the Alexandria database"}, "values": {"plasma_frequency_eV": 3.59, "rms_fermi_velocity_1e5_m_per_s": 3.9, "resistivity_times_mean_free_path_1e-16_ohm_m2": 15.7, "lowest_plasma_frequency_eV": 3.2, "highest_plasma_frequency_eV": 4.05, "resistivity_times_mean_free_path_along_best_axis_1e-16_ohm_m2": 12.5, "resistivity_times_mean_free_path_along_worst_axis_1e-16_ohm_m2": 19.3}, "ground_state": {"method": "r²SCAN+rVV10", "program": "dft", "energy_above_hull_meV_per_atom": 96, "magnetic_order": "none"}, "notes_on_the_results": {"notes": ["The plasma frequency is 4.05 eV along a, 3.47 along b and 3.20 along c, with a root mean square of 3.59. On their own k-mesh, these sums have 0.88 states per eV and atom at the Fermi level.", "The resistivity times λ is 12.5 × 10⁻¹⁶ Ω m² along a, 16.8 along b and 19.3 along c, with a harmonic mean of 15.7.", "The remaining notes are on the crystal's structure and ground state.", "The crystal lies 96 meV per atom above another structure of this formula, one from Alexandria in space group Pm-3m."]}, "run_times": {"this_property": ["r²SCAN+rVV10 single point with band energies (5 atoms, 320 k-points, bands at 105 k-points): 19 s on 4 vCPUs (Intel Xeon).", "r²SCAN+rVV10 single point with band energies, 6 runs (5 atoms, 320 k-points): from 7 s (bands at 264 k-points) to 12 s (bands at 1,729 k-points) on 16 vCPUs (AMD EPYC), summing to 55 s.", "BoltzTraP2, band interpolation and Boltzmann transport, 4 runs (5 atoms, 5 bands): from 5 s (105 irreducible k-points) to 27 s (1,729 irreducible k-points) on 4 vCPUs (AMD EPYC), summing to 44 s.", "Together these used 19 vCPU-minutes."]}}